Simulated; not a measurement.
{"material": "amorphous Ta₀.₉Ge₀.₁O₂.₄₅ on Si", "family": "amorphous insulators on silicon, germanium and other cubic channels", "design": {"channel": "Si", "host": "Ta", "guest": "Ge", "share": 0.1, "nitrogen": 0}, "what": "one cell of amorphous Ta₀.₉Ge₀.₁O₂.₄₅", "formula": "Ta26Ge3O71", "method": "Quenched from the melt with the learned potential PET-MAD, which also gave the vibrations, and relaxed with its cell in r²SCAN (our DFT code). The gap with vibrations is from one snapshot, so its difference from the gap at rest is noisy. A gap is at Γ. It passes over one filled level for every 20 anions, and up to as many empty ones that are spread over fewer than ten atoms. The optical permittivity is from r²SCAN in VASP.", "check_against_measurements": {"summary": "This method failed its check, against internal photoemission from one group on 12 channels and photoemission from seven groups on silicon. Between channels, a change in the insulator's conduction edge over the channel's valence edge was 0.68 eV off (root mean square), where 0.5 was allowed and predicting no change gives 0.70. A change of insulator was 0.69 eV off for electrons, against 0.64, and 0.87 for holes, against 0.92. Without silica, both were about twice as far off as predicting no change. Against internal photoemission, the conduction edges of insulators other than silica lay 0.5 eV too low on silicon, on average, and 0.5 eV too high on germanium. Barriers for holes were 0.7 eV too high on average, and Al₂O₃'s and HfO₂'s on silicon 0.9 to 2.3 eV too high. Nine of the alloy channels weren't compared, SiGe among them. The channel's gap, which the barrier for electrons subtracts, is unchecked, as are the density, the permittivity and the bonds.", "properties": {}}, "caveats": ["By our own rule, a cell is partly crystallised if its cations' strongest Bragg peak is over half a perfect crystal's. Glassy ones have 0.15 to 0.4 of it, and some lie between.", "The hybrid's gaps of these glasses can miss those of real films by about 2 eV either way. Silica's is 9.9 eV against a measured 8.9 (Afanas'ev and Stesmans, 2000)."], "quench_ps": 13.8, "partly_crystallised": false, "density_g_cm3": 6.188, "optical_permittivity_zz": 3.697, "gap_ev": {"r2scan": 4.226, "hse06": 5.3, "dielectric_dependent_pbe0": 6.26, "dielectric_dependent_pbe0_with_vibrations": 5.837}, "cations": {"Ge": {"anions_around": 4.0, "median_bond_angstrom": 1.745}, "Ta": {"anions_around": 5.385, "median_bond_angstrom": 1.93}}, "largest_force_left_ev_angstrom": 0.058, "structure_from_learned_potential": {"lattice_angstrom": [[11.778, 0.0, 0.0], [0.0, 11.778, 0.0], [0.0, 0.0, 11.778]], "sites_fractional": [["Ge", 0.6981, 0.4172, 0.6685], ["O", 0.8301, 0.4266, 0.7443], ["O", 0.7471, 0.4032, 0.5307], ["O", 0.5582, 0.3088, 0.1434], ["Ta", 0.0725, 0.8717, 0.449], ["Ta", 0.6075, 0.7844, 0.1362], ["Ta", 0.6965, 0.241, 0.1921], ["Ta", 0.4835, 0.7527, 0.5241], ["O", 0.4945, 0.2677, 0.9001], ["O", 0.8889, 0.5535, 0.1347], ["O", 0.6423, 0.7513, 0.5331], ["Ta", 0.9657, 0.4694, 0.8068], ["O", 0.8288, 0.8144, 0.9465], ["O", 0.6213, 0.5251, 0.7342], ["O", 0.4754, 0.5858, 0.5684], ["Ta", 0.7968, 0.9953, 0.0258], ["Ta", 0.9387, 0.3951, 0.0894], ["O", 0.6996, 0.9428, 0.4114], ["Ta", 0.2293, 0.4238, 0.1713], ["O", 0.6125, 0.1139, 0.2566], ["O", 0.2523, 0.6011, 0.6888], ["O", 0.1247, 0.3889, 0.3112], ["O", 0.3712, 0.4483, 0.278], ["O", 0.1576, 0.5266, 0.4951], ["O", 0.9752, 0.8805, 0.8011], ["Ta", 0.0964, 0.203, 0.2757], ["O", 0.4076, 0.079, 0.3867], ["O", 0.8223, 0.7382, 0.3861], ["Ta", 0.7816, 0.839, 0.5017], ["Ta", 0.8038, 0.8636, 0.7803], ["Ge", 0.0513, 0.4562, 0.4185], ["O", 0.2144, 0.2654, 0.1705], ["O", 0.7745, 0.0064, 0.862], ["O", 0.3887, 0.2161, 0.5883], ["Ta", 0.883, 0.6763, 0.0158], ["Ta", 0.5549, 0.004, 0.3589], ["O", 0.9386, 0.5258, 0.3534], ["Ta", 0.4858, 0.3714, 0.0151], ["O", 0.8481, 0.7869, 0.6442], ["O", 0.0864, 0.058, 0.2142], ["Ta", 0.3801, 0.6049, 0.2733], ["O", 0.8139, 0.1847, 0.5862], ["O", 0.9694, 0.2085, 0.3819], ["O", 0.4815, 0.8975, 0.4697], ["O", 0.2188, 0.8996, 0.8067], ["O", 0.3361, 0.4181, 0.0442], ["Ta", 0.6694, 0.1118, 0.6345], ["O", 0.2089, 0.1974, 0.3914], ["O", 0.5633, 0.4942, 0.9685], ["O", 0.9914, 0.76, 0.0975], ["O", 0.9773, 0.5939, 0.9127], ["O", 0.5013, 0.6631, 0.1908], ["Ta", 0.0857, 0.9541, 0.8859], ["O", 0.3828, 0.6966, 0.4053], ["O", 0.9312, 0.928, 0.482], ["Ta", 0.1207, 0.6419, 0.5991], ["Ta", 0.4059, 0.5567, 0.7041], ["O", 0.5666, 0.733, 0.9927], ["O", 0.7607, 0.1406, 0.0808], ["O", 0.0094, 0.5844, 0.692], ["O", 0.7577, 0.274, 0.3375], ["O", 0.7572, 0.5957, 0.9385], ["O", 0.0867, 0.1098, 0.8365], ["O", 0.3036, 0.2135, 0.8031], ["O", 0.3255, 0.0078, 0.6245], ["O", 0.399, 0.7843, 0.66], ["Ta", 0.0277, 0.9159, 0.1474], ["O", 0.6957, 0.5386, 0.3145], ["Ta", 0.8522, 0.285, 0.4698], ["Ge", 0.283, 0.8796, 0.6752], ["O", 0.5386, 0.8849, 0.2477], ["Ta", 0.4532, 0.2399, 0.7322], ["O", 0.0902, 0.3735, 0.7642], ["Ta", 0.6169, 0.633, 0.8725], ["O", 0.1796, 0.988, 0.4606], ["O", 0.6241, 0.286, 0.6889], ["O", 0.9416, 0.3674, 0.9346], ["Ta", 0.2944, 0.1093, 0.4941], ["O", 0.2456, 0.6053, 0.1972], ["O", 0.9846, 0.2671, 0.1642], ["O", 0.7318, 0.9626, 0.6496], ["O", 0.4537, 0.6356, 0.8294], ["O", 0.0371, 0.7132, 0.4815], ["O", 0.6006, 0.1092, 0.5011], ["O", 0.753, 0.7169, 0.1563], ["O", 0.6778, 0.7623, 0.7922], ["O", 0.9774, 0.3778, 0.5203], ["O", 0.145, 0.9066, 0.0275], ["Ta", 0.1564, 0.225, 0.7533], ["O", 0.7823, 0.3608, 0.1217], ["O", 0.0739, 0.8503, 0.2926], ["Ta", 0.8191, 0.6114, 0.2845], ["O", 0.9652, 0.0033, 0.9965], ["O", 0.4132, 0.4022, 0.7296], ["O", 0.1611, 0.1803, 0.6097], ["O", 0.5409, 0.1016, 0.7339], ["O", 0.6606, 0.9216, 0.0658], ["O", 0.0945, 0.4578, 0.0936], ["O", 0.8702, 0.9406, 0.1674], ["O", 0.1741, 0.8077, 0.5963]]}, "structure_after_r2scan": {"lattice_angstrom": [[11.394, 0.159, 0.1], [0.159, 11.907, -0.214], [0.1, -0.214, 11.991]], "sites_fractional": [["Ge", 0.6954, 0.4099, 0.6629], ["O", 0.8289, 0.4094, 0.7334], ["O", 0.7351, 0.4025, 0.5237], ["O", 0.5563, 0.307, 0.135], ["Ta", 0.0799, 0.8636, 0.4444], ["Ta", 0.6039, 0.7884, 0.1377], ["Ta", 0.6882, 0.2361, 0.199], ["Ta", 0.4863, 0.7525, 0.5243], ["O", 0.4899, 0.2794, 0.8946], ["O", 0.8741, 0.557, 0.1243], ["O", 0.6496, 0.7519, 0.5377], ["Ta", 0.9435, 0.4835, 0.8152], ["O", 0.8323, 0.8057, 0.9461], ["O", 0.6157, 0.522, 0.7259], ["O", 0.4788, 0.5878, 0.5643], ["Ta", 0.791, 0.9915, 0.0294], ["Ta", 0.9402, 0.394, 0.0938], ["O", 0.704, 0.938, 0.4177], ["Ta", 0.2361, 0.4234, 0.1788], ["O", 0.6106, 0.1079, 0.2617], ["O", 0.2532, 0.6066, 0.6845], ["O", 0.129, 0.3885, 0.3138], ["O", 0.3844, 0.4537, 0.272], ["O", 0.1473, 0.5205, 0.5045], ["O", 0.9821, 0.8779, 0.8057], ["Ta", 0.1014, 0.2045, 0.2665], ["O", 0.4042, 0.0775, 0.3938], ["O", 0.8304, 0.7339, 0.3876], ["Ta", 0.7889, 0.8371, 0.505], ["Ta", 0.8077, 0.8593, 0.7823], ["Ge", 0.0439, 0.4565, 0.418], ["O", 0.2332, 0.2666, 0.1742], ["O", 0.7717, 0.9986, 0.869], ["O", 0.3812, 0.2156, 0.5898], ["Ta", 0.9009, 0.6751, 0.0126], ["Ta", 0.5554, 0.0035, 0.3662], ["O", 0.9295, 0.5162, 0.3417], ["Ta", 0.4948, 0.3804, 0.0106], ["O", 0.8604, 0.7881, 0.6435], ["O", 0.0937, 0.0562, 0.2123], ["Ta", 0.3816, 0.61, 0.2733], ["O", 0.815, 0.1829, 0.5798], ["O", 0.9608, 0.217, 0.3587], ["O", 0.481, 0.8932, 0.4697], ["O", 0.2283, 0.9027, 0.8102], ["O", 0.3424, 0.4321, 0.048], ["Ta", 0.6709, 0.1101, 0.6361], ["O", 0.1999, 0.1921, 0.3935], ["O", 0.5871, 0.4927, 0.9631], ["O", 0.0007, 0.7576, 0.098], ["O", 0.0107, 0.5992, 0.9198], ["O", 0.4852, 0.6762, 0.1752], ["Ta", 0.0892, 0.9569, 0.8895], ["O", 0.3824, 0.6966, 0.4072], ["O", 0.9372, 0.9267, 0.4836], ["Ta", 0.1132, 0.6425, 0.6055], ["Ta", 0.4142, 0.5603, 0.7007], ["O", 0.594, 0.7195, 0.9921], ["O", 0.7565, 0.1389, 0.0831], ["O", 0.9974, 0.5863, 0.6975], ["O", 0.7335, 0.2676, 0.348], ["O", 0.7969, 0.5815, 0.8879], ["O", 0.0808, 0.109, 0.8397], ["O", 0.2913, 0.2273, 0.8009], ["O", 0.3189, 0.0109, 0.6277], ["O", 0.4039, 0.7886, 0.6608], ["Ta", 0.0329, 0.9173, 0.1473], ["O", 0.6732, 0.5616, 0.3141], ["Ta", 0.8433, 0.2816, 0.465], ["Ge", 0.2809, 0.8831, 0.6742], ["O", 0.5378, 0.8852, 0.2546], ["Ta", 0.4457, 0.2447, 0.7301], ["O", 0.0694, 0.3748, 0.7747], ["Ta", 0.6291, 0.6275, 0.8666], ["O", 0.1858, 0.9797, 0.4593], ["O", 0.6211, 0.2827, 0.6854], ["O", 0.9216, 0.3824, 0.9426], ["Ta", 0.2834, 0.1095, 0.5001], ["O", 0.2351, 0.6038, 0.2168], ["O", 0.0041, 0.26, 0.142], ["O", 0.7373, 0.9621, 0.6547], ["O", 0.4624, 0.6389, 0.8282], ["O", 0.0468, 0.7085, 0.4761], ["O", 0.5979, 0.1039, 0.5071], ["O", 0.7508, 0.7287, 0.1693], ["O", 0.6821, 0.7581, 0.7892], ["O", 0.9697, 0.3754, 0.5119], ["O", 0.1517, 0.9064, 0.0269], ["Ta", 0.138, 0.2276, 0.7566], ["O", 0.7908, 0.3542, 0.1565], ["O", 0.0774, 0.8512, 0.2882], ["Ta", 0.8097, 0.6137, 0.2815], ["O", 0.9643, 0.0021, 0.0025], ["O", 0.4113, 0.4073, 0.7204], ["O", 0.1467, 0.1817, 0.613], ["O", 0.537, 0.1062, 0.7347], ["O", 0.6484, 0.9222, 0.0648], ["O", 0.0954, 0.4573, 0.1035], ["O", 0.8675, 0.9385, 0.1665], ["O", 0.1697, 0.8091, 0.6006]]}, "run_times": ["r²SCAN and HSE06 on the channel's crystal in our DFT code (8 atoms): 26 s on 16 vCPUs (Intel Xeon).", "melt, quench and vibrations of the glass with PET-MAD, 6 runs (100 atoms): 2,168 to 2,248 s each on 4 vCPUs (AMD EPYC).", "r²SCAN relaxation of the glass in our DFT code, 6 runs (100 atoms): 132 to 803 s each on 16 vCPUs (AMD EPYC, Intel Xeon).", "levels of the glass in our DFT code, once with HSE06 and twice with dielectric-dependent PBE0, 6 runs (100 atoms): 270 to 568 s each on 16 vCPUs (AMD EPYC, Intel Xeon).", "melt and quench of the insulator on the channel with PET-MAD, 10 runs (211 atoms): 641 to 1,062 s each on 16 vCPUs (AMD EPYC, Intel Xeon).", "r²SCAN relaxation of the stack in our DFT code, 10 runs (211 atoms): 128 to 222 s each on 16 vCPUs (AMD EPYC, Intel Xeon)."]}